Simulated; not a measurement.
{"formula": "UO3", "space_group": "P2_1", "property": "relaxed structure and ground state", "method": {"name": "r²SCAN+rVV10", "program": "dft", "spin_orbit_shift_from": {"band gap": "r²SCAN+rVV10+SOC", "formation energy": "r²SCAN+rVV10+SOC"}, "in_general": "The crystal is relaxed with density functional theory in a plane-wave PAW code, using r²SCAN+rVV10, with spin. That is r²SCAN, a meta-GGA functional, with the nonlocal rVV10 term for dispersion forces. DFT starts from a learned potential's guess (PET-MAD or PET-OMat) where that lies near the starting structure, and from the starting structure too where the guess goes far. A few collinear magnetic orders are tried wherever a moment survives, and the relaxation keeps the starting symmetry unless such an order lowers it. All this is at 0 K, for perfectly ordered crystals, without zero-point energy, spin–orbit coupling or a Hubbard U.", "caveats": ["The edges weren't searched for, so the gap with spin–orbit coupling may be narrower."]}, "notes": ["Uranium has no stable isotope, so this crystal is radioactive."], "values": {"volume_Å3_per_atom": 14.26, "density_g_per_cm3": 8.33, "formation_energy_eV_per_atom": -3.166, "cohesive_energy_eV_per_atom": 6.8, "band_gap_eV": 1.89, "least_direct_gap_eV": 1.94, "formation_energy_with_spin_orbit_eV_per_atom": -3.202, "band_gap_with_spin_orbit_eV": 1.43, "magnetic_order": "none"}, "structure": {"cell": {"a": 4.058, "b": 14.18, "c": 10.048, "beta": 99.46}, "sites": [["U", "2a", -0.0198, 0, -0.0254], ["U", "2a", 0.156, 0.2546, 0.3251], ["U", "2a", 0.1568, 0.2578, 0.7904], ["U", "2a", 0.3397, 0.5301, 0.6797], ["U", "2a", 0.3227, 0.9834, 0.6616], ["O", "2a", -0.0099, 0.388, 0.9339], ["O", "2a", -0.0356, 0.117, 0.8967], ["O", "2a", 0.1157, 0.4325, 0.2463], ["O", "2a", 0.0917, 0.24, 0.1476], ["O", "2a", 0.1669, 0.0629, 0.3403], ["O", "2a", 0.2363, 0.7573, 0.3172], ["O", "2a", 0.2139, 0.2567, 0.5036], ["O", "2a", 0.254, 0.509, 0.4736], ["O", "2a", 0.2866, 0.3919, 0.7052], ["O", "2a", 0.3414, 0.6761, 0.6712], ["O", "2a", 0.308, 0.1118, 0.6841], ["O", "2a", 0.3282, 0.8525, 0.628], ["O", "2a", 0.4336, 0.5396, 0.8835], ["O", "2a", 0.4839, 0.7528, 0.0835], ["O", "2a", 0.4391, 0.9823, 0.8804]], "relaxed_in": "r²SCAN+rVV10", "starting_structure": "a calculated one from the Materials Project", "before_relaxation": {"space_group": "P2_1", "cell": {"a": 4.075, "b": 14.51, "c": 10.486, "beta": 97.48}, "sites": [["U", "2a", 0.0026, 0, 0.0014], ["U", "2a", 0.1602, 0.2358, 0.343], ["U", "2a", 0.2017, 0.252, 0.8015], ["U", "2a", 0.3447, 0.516, 0.6656], ["U", "2a", 0.3854, 0.9759, 0.6992], ["O", "2a", 0.0043, 0.3843, 0.9243], ["O", "2a", 0.0177, 0.1187, 0.939], ["O", "2a", 0.0927, 0.455, 0.2278], ["O", "2a", 0.0971, 0.2404, 0.1706], ["O", "2a", 0.1527, 0.0534, 0.3279], ["O", "2a", 0.1982, 0.7441, 0.2976], ["O", "2a", 0.2248, 0.2359, 0.516], ["O", "2a", 0.2964, 0.496, 0.472], ["O", "2a", 0.3094, 0.3791, 0.7009], ["O", "2a", 0.3385, 0.6628, 0.6505], ["O", "2a", 0.3519, 0.1046, 0.7177], ["O", "2a", 0.3561, 0.8448, 0.6577], ["O", "2a", 0.4229, 0.5304, 0.8604], ["O", "2a", 0.4525, 0.7546, 0.0733], ["O", "2a", 0.4613, 0.9755, 0.9102]]}}, "notes_on_the_results": {"notes": ["Relaxed UO₃: space group P2_1, 40 atoms in the primitive cell, 14.26 Å³ per atom, 8.33 g/cm³", "Neighbours: U1 and U5 have 7 O (2 at 1.83 to 1.89 and 5 at 2.17 to 2.63 Å, the nearest two 175 to 177° apart) [more O from 3.38 Å]. U2 has 8 O (2 at 1.77 and 6 at 2.31 to 2.72 Å, the nearest two 174° apart). U3 has 8 O (2 at 1.77, 1 at 2.19, 3 at 2.45 to 2.50 and 2 at 2.85 to 2.93 Å, the nearest two 172° apart) [1 more O at 3.07 Å]. U4 has 6 O at 1.99 to 2.10 Å [UO₆ octahedron, angles 76 to 111°]. O1, O2 and O11 have 2 U (1 at 1.83 to 1.84 and 1 at 2.45 to 2.50 Å) (155 to 159° apart). O3 has 4 U at 2.25 to 2.64 Å. O4, O7 and O14 have 1 U at 1.77 Å. O5 has 3 U (1 at 2.09, 1 at 2.10 and 1 at 2.72 Å, the nearest two 152° apart). O6 has 2 U at 1.77 and 2.85 Å (121° apart). O8 has 3 U (1 at 2.06, 1 at 2.39 and 1 at 2.53 Å). O9 has 2 U at 1.99 and 2.19 Å (161° apart). O10 and O15 have 3 U at 2.07 to 2.32 Å. O12 has 3 U (1 at 1.89, 1 at 2.49 and 1 at 2.51 Å). O13 has 3 U (1 at 2.03, 1 at 2.44 and 1 at 2.63 Å). The shortest U–U distance is 3.65 Å.", "The strongest bonds, judged by their lengths, form a three-dimensional network, which would be layers without the U–O bonds of 2.44 Å or more.", "DFT ends in this structure from the starting structure. From a learned potential's guess it ends with 36 of the 40 atoms over 0.15 Å from their places here, by up to 0.99 Å for O, in a cell that is strained by up to 7%. That is 12 meV lower for all 40 atoms together.", "Formation energy: −3.166 eV per atom, from α-U (space group Cmcm) and O₂ molecules.", "Cohesive energy: 6.80 eV per atom, from free atoms. The elements' own are U 6.01, O 2.85. U's measured enthalpy of sublimation is 5.5 eV (the OECD NEA's Chemical Thermodynamics). The method's error in an element's own can carry over to a compound's. The calculated values leave out spin–orbit coupling, which raises the cohesive energy of this crystal by 0.04 eV per atom, to 6.84. That estimate combines the change in its formation energy with those in the elements' own cohesive energies.", "Magnetism: no moments survive from a start with parallel spins.", "Band gap (r²SCAN+rVV10): 1.89 eV, indirect, from Γ to a point near k = (0.25, 0, −0.56). The least direct gap is 1.94 eV, at a point near k = (0.17, 0, −0.05). Here k is in the reciprocal axes of the conventional cell.", "Band gap in r²SCAN+rVV10, with spin–orbit coupling: 1.43 eV, against 1.89 eV without it. The edges weren't searched for, so the gap with it may be narrower. With it the least direct gap is 1.48 eV.", "In r²SCAN+rVV10 the coupling lowers the formation energy by 0.036 eV per atom, to −3.202."]}, "run_times": {"this_calculation": ["The learned potential PET-OMat, first guess at the structure, which DFT may not use (40 atoms): 12 s on 4 vCPUs (Intel Xeon).", "r²SCAN+rVV10 single point, 3 runs (40 atoms): from 90 s (72 k-points) to 2.4 min (20 k-points, spin-polarised) on 16 vCPUs (AMD EPYC), summing to 6.2 min.", "r²SCAN+rVV10 single point (40 atoms, 12 k-points): 3.3 min on 4 vCPUs (Intel Xeon).", "r²SCAN+rVV10 relaxation, 5 runs (40 atoms): from 3.6 min (12 k-points, 13 steps) to 4.5 min (20 k-points, 11 steps) on 16 vCPUs, summing to 20 min.", "r²SCAN+rVV10 single point with band energies, 3 runs (40 atoms, 20 k-points): from 48 s (bands at 10 k-points) to 2.6 min (bands at 25 k-points) on 16 vCPUs, summing to 5.7 min.", "r²SCAN+rVV10+SOC single point with band energies (40 atoms, 12 k-points, bands at 15 k-points): 7.5 min on 16 vCPUs (AMD EPYC).", "Together these used 11 vCPU-hours."]}}